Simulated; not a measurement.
{"property": "binding of a point defect to a dislocation", "host": "SiC", "host_structure": "zinc-blende", "dislocation": "30° Shockley partial", "burgers_vector": "1/6⟨112⟩, 1.78 Å long", "line": "⟨110⟩", "glide_plane": "{111}", "core": "Si core", "form": "glide set, with its core atoms paired along the line", "defect": "interstitial F", "series": ["Interstitials at the 30° Shockley partial (Si core) in 3C-SiC, by defect", "Interstitial F at the dislocations of 3C-SiC, by dislocation"], "definition": "The defect's energy in the perfect crystal less that at its best place found at the core, each over the same cell without it, so that a positive value means attraction. The defect is defined by the atoms added and removed, and may take any shape. The main value has the Fermi level at the middle of each method's own gap, and on each side the charge that HSE06 makes stable there, among those found. The cores' own bands keep their filling.", "cell": "A periodic cell of 576 atoms, 12.3 Å long along the line, has two straight dislocations of opposite sign, joined by a ribbon of intrinsic stacking fault. Each lies 15 Å from the nearest other, and the cell was strained to cancel its mean stress, except along the line. The two cores are chemically unlike. One dislocation takes the defect.", "method": "Plane-wave PAW DFT in our DFT code, at 0 K, with no vibrations or spin–orbit coupling. Every run has a cutoff of 330 eV (the middle of its fade, and below the program's default for many elements) and Gaussian smearing of 0.01 eV. r²SCAN relaxed the structures, at its own lattice. The values in HSE06 and a dielectric-dependent r²SCAN hybrid (15.3% exact exchange, which is 1/ε∞ in r²SCAN) are single points on those. Each supercell's energy follows our DFT code's search for lower electronic states, magnetic ones included. The reference is a perfect supercell of 576 atoms with the same length along the line. Forces are under 0.02 eV/Å, at the k-point (¼, ¼, ¼). Charged cells have Kumagai and Oba's correction, with r²SCAN's static permittivity (a mean of 9.8), and the two cells are aligned by the potential at the atoms farthest from the cores. A charge counts only where our own test finds its carriers bound to the defect, and not spread through the cell or along a core. A carrier that only a hybrid's own relaxation would trap is missed.", "search": "At the core the learned potential PET-MAD made 96 relaxations, from unlike hollows and other places and from random leaps. At each charge of the main search another learned potential relaxed 76 starts. DFT relaxed 3 structures: the lowest of those, and at other charges its own lowest. The perfect crystal was searched likewise, with 10 in DFT.", "known_errors": "This kind of calculation missed its small check against measurements. In Si, r²SCAN binds neutral O 44% and neutral B 90% more strongly than measured, and neutral Au 53% more weakly, though measurements average over sites. A weaker check of sites, mostly against images of nitride alloys, passed with 9 of 10: in eight cases in GaN, AlN and diamond (four from one experiment) r²SCAN puts the solute on the observed side of the core, as its size alone would, and in GaN it picks the dislocation that gathers more Al, but not the one that gathers more Mg. Binding energies in other hosts, and the charge levels, are unchecked. In 15 repeats, a cell with 1.8 times the atoms changed r²SCAN's binding by 0.025 eV (3%) on average, and by up to 0.08 eV (20%) for a charged dopant in GaAs. In 5, a longer line changed it by 0.016 eV (1%) on average. In 29 random cases, two searches from different seeds, one twice as wide and neither with exchanges of atoms, gave main values within 0.05 eV in 25. For a vacancy and an interstitial in SiC they differed by 0.6 and 0.7 eV (19 and 66%). In 6 cases the energy at some charge differed by over 0.1 eV, so the other charges and the levels are less sure. On 67 bindings in 14 semiconductors, r²SCAN in VASP differed by 0.024 eV (2%) on average, and at most by 0.18 eV (43%), for Cu in InP. That leaves out five in which VASP ended in another spin state, and those in which it gave no value. In 58 tests of r²SCAN, PBEsol and RPBE on small cells, these settings gave forces within 0.5% of those at 600 eV with the default cores.", "charge": {"at_the_core": 1, "in_the_perfect_crystal": 1}, "binding_energy_eV": {"r²SCAN": 3.72, "HSE06": 3.6, "dielectric-dependent r²SCAN hybrid": 3.76}, "agreement": "All find attraction. They span 0.16 eV, or 4% of their mean size.", "by_charge": {"+1": {"r²SCAN at the core": "2 Si at 1.67 Å, 0.0 μB", "r²SCAN in the perfect crystal": "1 C + 1 Si at 1.52–1.63 Å, 0.0 μB", "binding_eV": {"r²SCAN": 3.72, "HSE06": 3.6}}, "0": {"r²SCAN at the core": "leaves electrons in a band", "r²SCAN in the perfect crystal": "2 Si at 1.64–1.91 Å, 1.0 μB, and metastable, as freeing carriers to a band gains 0.13 eV"}, "−1": {"r²SCAN at the core": "leaves electrons in a band", "r²SCAN in the perfect crystal": "4 Si + 6 C at 1.89–2.28 Å, 0.0 μB"}}, "charge_levels": {"about": "Transitions between the charges that count, in eV above the perfect crystal's valence edge, so with no shallow, hydrogen-like ones. HSE06 has only the charges that r²SCAN makes stable in or near its gap, at the core or in the crystal. The core's are given only within the window in which the clean core stays neutral, as judged by the clean array's bands and by opening a bond to trap two carriers.", "r²SCAN": {"crystal's_gap": 1.72, "in_the_perfect_crystal": {"+1/−1": 0.71}, "window": [0.49, 1.72], "at_the_core": "none found", "binding_eV_with_the_Fermi_level_at_the_window's_ends": [3.72, 1.71]}, "HSE06": {"crystal's_gap": 2.23, "in_the_perfect_crystal": {"+1/−1": 1.15}, "window": [0.77, 2.23], "at_the_core": "none found", "binding_eV_with_the_Fermi_level_at_the_window's_ends": [3.6, 1.44]}}, "structures_in_r²SCAN": {"about": "Of the main states. Atoms are given in Å from the guest, with z along the line, and at the core y normal to {111}. The crystal's nearest neighbours are 1.89 Å apart. An interstitial's clean site is the six nearest atoms of the clean cell. A Löwdin charge depends on its basis, and suits only a comparison of the two places.", "clean_core": {"period_ang": 6.16, "in_6.16_ang_of_line": {"rings_of_3_4_5_or_7_atoms": {"5": 3}, "atoms_without_their_four_usual_neighbours": {"Si bonded to 3 C and 1 Si": 2}}, "shortest_and_longest_bonds_ang": {"Si–C": [1.84, 2.0], "Si–Si": [2.37, 2.37]}, "least_and_greatest_bond_angle_deg": [91, 124]}, "at_the_core": {"ang_from_the_core's_middle": 0.4, "side": "the extra half-plane's (compressed)", "clean_site's_Voronoi_volume_percent_over_the_crystal's": 5.6, "electron's_potential_energy_at_the_clean_site_over_the_far_atoms'_eV": 0.05, "nearest_atoms": "2 Si at 1.67 Å", "host_atoms_that_moved_over_0.3_bonds": 0, "Lowdin_charge_e": -0.41, "moment_added_to_the_cell_muB": 0.0, "charge_correction_eV": 0.1, "atoms": ["F 0.00 0.00 0.00", "Si 0.06 0.16 1.66", "Si -0.06 0.16 -1.66", "C 1.71 -0.67 1.36", "C -1.71 -0.66 -1.37", "C -0.01 1.98 -1.57", "Si 2.53 -0.01 -0.26", "Si -2.53 -0.01 0.25", "C -1.58 -0.63 1.90", "C 1.57 -0.65 -1.90", "C 0.02 1.98 1.62", "Si -0.87 2.56 0.05", "Si -1.43 -2.52 -1.01", "Si 1.43 -2.54 0.98", "C -0.43 -3.08 0.64", "C -2.59 1.87 0.16", "C 2.61 1.88 -0.13"]}, "in_the_perfect_crystal": {"nearest_atoms": "1 C + 1 Si at 1.52–1.63 Å", "host_atoms_that_moved_over_0.3_bonds": 2, "Lowdin_charge_e": -0.26, "moment_added_to_the_cell_muB": 0.0, "charge_correction_eV": 0.1, "atoms": ["F 0.00 0.00 0.00", "C -0.20 1.46 -0.36", "Si -0.19 -1.59 -0.34", "C 0.72 -1.82 1.25", "Si -1.14 1.69 1.27", "Si 1.67 1.69 -0.36", "C -2.00 -1.74 -0.35", "C 0.70 -1.73 -1.92", "Si -1.13 1.61 -1.97", "C -0.20 0.88 2.70", "C 2.44 0.88 1.17", "Si -0.20 -1.04 2.72", "Si 2.46 -1.04 1.19", "C -2.84 0.89 1.18", "C 2.45 0.89 -1.88", "Si -2.85 -1.02 1.20", "Si 2.47 -1.02 -1.87"]}}, "run_times": ["r²SCAN relaxation of the host alone in the dipole's cell, with a search for lower electronic states, in our DFT code (576 atoms): 290 s on 16 vCPUs (AMD EPYC).", "a search of a defect's sites and shapes, with the learned potential PET-MAD, 2 runs (576 atoms): 649 to 728 s each on 16 vCPUs (AMD EPYC).", "r²SCAN relaxation of the defect in the dipole's cell, with a search for lower electronic states, in our DFT code, 3 runs (577 atoms): 24 to 29 s each on one H100.", "relaxations with a learned potential, and not DFT, 10 runs (577 atoms): 10 to 35 s each on one shared H100.", "HSE06 single point of the defect in the dipole's cell, with a search for lower electronic states, in our DFT code (577 atoms): 30 s on one H100.", "HSE06 single point of the host alone in the dipole's cell, with a search for lower electronic states, in our DFT code (576 atoms): 27 s on one H200.", "r²SCAN relaxation of carriers that the clean core traps, in the dipole's cell, with a search for lower electronic states, in our DFT code, 2 runs (576 atoms): 298 to 303 s each on 16 vCPUs (AMD EPYC).", "HSE06 single point of carriers that the clean core traps, in the dipole's cell, with a search for lower electronic states, in our DFT code (576 atoms): 28 s on one H200.", "dielectric-dependent r²SCAN hybrid single point of the defect in the dipole's cell, with a search for lower electronic states, in our DFT code (577 atoms): 39 s on one H100.", "dielectric-dependent r²SCAN hybrid single point of the host alone in the dipole's cell, with a search for lower electronic states, in our DFT code (576 atoms): 38 s on one H200.", "r²SCAN relaxation of the host alone in the perfect supercell, with a search for lower electronic states, in our DFT code (576 atoms): 245 s on 16 vCPUs (AMD EPYC).", "r²SCAN relaxation of the defect in the perfect supercell, with a search for lower electronic states, in our DFT code, 10 runs (577 atoms): 18 to 37 s each on one H100.", "HSE06 single point of the defect in the perfect supercell, with a search for lower electronic states, in our DFT code, 2 runs (577 atoms): 29 to 31 s each on one H100.", "HSE06 single point of the host alone in the perfect supercell, with a search for lower electronic states, in our DFT code (576 atoms): 29 s on one H200.", "dielectric-dependent r²SCAN hybrid single point of the defect in the perfect supercell, with a search for lower electronic states, in our DFT code (577 atoms): 40 s on one H100.", "dielectric-dependent r²SCAN hybrid single point of the host alone in the perfect supercell, with a search for lower electronic states, in our DFT code (576 atoms): 36 s on one H200."]}